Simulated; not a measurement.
{"formula": "Zr8N7", "space_group": "C2/m", "property": "electric field gradients and quadrupole couplings", "method": {"name": "r²SCAN", "program": "dft", "known_error": "In our tests on 74 crystals, 83 quadrupole couplings of various elements lay typically 10% from the measured ones, and within 25% four times in five, though small ones can be far off."}, "notes": ["The gradients are for atoms at rest. Vzz is the tensor's principal value of largest size. A coupling is the size of eQVzz/h, for the isotope's tabulated quadrupole moment Q (Stone, IAEA, INDC(NDS)-0833, 2021). A site's number counts its element's sites in the structure's order."], "caution": "Some of these results are doubtful; see the notes after them.", "structure": {"cell": {"a": 11.255, "b": 6.495, "c": 5.617, "beta": 109.68}, "sites": [["Zr", "4i", 0.1248, 0, 0.749], ["Zr", "4i", 0.3722, 0, 0.2579], ["Zr", "8j", 0.1273, 0.2441, 0.2563], ["N", "2a", 0, 0, 0], ["N", "4e", 0.25, 0.25, 0], ["N", "4h", 0, 0.2486, 0.5], ["N", "4i", 0.249, 0, 0.4987]], "relaxed_in": "r²SCAN", "starting_structure": "a calculated one from the Open Quantum Materials Database"}, "values": {"sites": {"Zr1": {"Vzz_1e21_V_per_m2": 1.11, "asymmetry": 0.14, "isotope": "91Zr", "quadrupole_coupling_size_MHz": 4.71, "highest_NQR_line_MHz": 1.41}, "Zr2": {"Vzz_1e21_V_per_m2": 1.35, "asymmetry": 0.3, "isotope": "91Zr", "quadrupole_coupling_size_MHz": 5.76, "highest_NQR_line_MHz": 1.7}, "Zr3": {"Vzz_1e21_V_per_m2": 0.87, "asymmetry": 0.83, "isotope": "91Zr", "quadrupole_coupling_size_MHz": 3.71, "highest_NQR_line_MHz": 1.01}, "N1": {"Vzz_1e21_V_per_m2": -0.39, "asymmetry": 0.59, "Vzz_axis": "at 46° to its shortest bond (to Zr)", "isotope": "14N", "quadrupole_coupling_size_MHz": 0.193, "highest_NQR_line_MHz": 0.173}, "N2": {"Vzz_1e21_V_per_m2": -0.33, "asymmetry": 0.67, "Vzz_axis": "at 43° to its shortest bond (to Zr)", "isotope": "14N", "quadrupole_coupling_size_MHz": 0.162, "highest_NQR_line_MHz": 0.148}, "N3": {"Vzz_1e21_V_per_m2": -0.17, "asymmetry": 0.6, "Vzz_axis": "at 62° to its shortest bond (to Zr)", "isotope": "14N", "quadrupole_coupling_size_MHz": 0.083, "highest_NQR_line_MHz": 0.074}, "N4": {"Vzz_1e21_V_per_m2": 0.16, "asymmetry": 0.28, "Vzz_axis": "along a", "isotope": "14N", "quadrupole_coupling_size_MHz": 0.079, "highest_NQR_line_MHz": 0.065}}}, "ground_state": {"method": "r²SCAN", "program": "dft", "energy_above_hull_meV_per_atom": 1, "magnetic_order": "none"}, "notes_on_the_results": {"notes": ["At N2, a coarser mesh of k-points changes the gradient by 6%.", "At N3, a coarser mesh of k-points changes the gradient by 5%.", "At N4, a coarser mesh of k-points changes the gradient by 16%.", "By Löwdin's projections, N1's p orbital along the axis of Vzz holds 1.43 electrons, and the two across it 1.41 each on average; N2's p orbital along the axis of Vzz holds 1.43 electrons, and the two across it 1.42 each on average; N3's p orbital along the axis of Vzz holds 1.42 electrons, and the two across it 1.42 each on average. These counts move charge from anions to cations, so they compare only between sites with like neighbours, and to about 0.03 electron. In our tests an imbalance of under 0.2 electron followed the gradient poorly.", "At Zr1, Zr2 and Zr3, a coarser mesh of k-points may change the gradient by up to a quarter, or by 0.04 × 10²¹ V/m² where it is small.", "Where the asymmetry is near 1, Vzz's sign and axis say little."]}, "run_times": {"this_property": ["r²SCAN single point with electric field gradients, 2 runs (15 atoms): 10 s (480 k-points) and 18 s (1,000 k-points) on 16 vCPUs (AMD EPYC).", "r²SCAN single point (15 atoms, 480 k-points): 11 s on 16 vCPUs (AMD EPYC).", "Together these used 10 vCPU-minutes."]}}